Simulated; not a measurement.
{"property": "formation energy and charge levels of a defect in a 2D semiconductor or insulator", "host": "monolayer HfS₂ (1T)", "formula": "HfS2", "defect": "the atoms of NO on a site of S", "symbol": "NO_S", "series": ["Groups on a site of S, in monolayer HfS₂, with what is put in changing", "Monolayers with NO on the site of an anion, with the host changing"], "method": "Plane-wave PAW DFT in our DFT code, on a free-standing monolayer that repeats only in its plane, with no symmetry and no vibrations. r²SCAN+rVV10 made 93 rough relaxations in a cell of 36 sites at one k-point, from different sites, remade bonds, random moves and net spins, and from the lowest neutral shapes among 120 relaxations in the learned potential PET-MAD and in another. r²SCAN+rVV10 relaxed the lowest few at each charge in the main cell of 108 sites at Γ, and HSE06, which has no dispersion here, relaxed the lowest few of those, and each charge's shape at the next. r²SCAN+rVV10 also tried HSE06's lowest. rev-vdW-DF2 relaxed only r²SCAN+rVV10's lowest, or failing that HSE06's. Each of these three functionals has its own lattice, which is held. Forces were brought under 0.025 eV/Å. The charges from −2 to +2 were tried. The screened hybrid is a single point on HSE06's structure. It is r²SCAN with a share of exact exchange that follows the sheet's calculated screening, from 10% at short range to 100% at long range. Spin–orbit coupling is only in the values that name it, which are single points with any moment along the normal. Each listed charge's lowest state in the main cell was tested by our DFT code's search for lower electronic states. A charged cell is corrected to a lone defect by our own form of the dielectric-slab correction (after Komsa and others, Phys. Rev. X 4, 031044), with r²SCAN+rVV10's static polarisabilities and the far atoms' potentials.", "lab_check_and_known_error": "This kind missed its lab check for levels, sites and ionisation energies, and passed it for the type of doping. The levels were measured by tunnelling in Mo and W dichalcogenides on substrates, while these sheets are free, and are themselves uncertain by 0.1 to 0.35 eV. With spin–orbit shifts added, HSE06's one-electron levels missed 21 measured depths by 0.30 eV on average (14% of the gap, against a mark of 10%), mostly by being shallower, and ordered 87% of clearly different pairs rightly. Its charge transition levels missed 12 by 0.29 eV (15%), the screened hybrid's by 0.27 (14%), and both ordered only 55% rightly. HSE06 had the measured type of doping in 24 of 26 cases, and the site, shape or spin in 10 of 14, some of them measured on thicker crystals, and two hosts' ionisation energies missed by 3% on average. Before doubtful measurements were set aside those were 25 of 29, 10 of 15 and, for three hosts, 6%. No formation energy was checked against a measurement. In r²SCAN+rVV10, and mostly in Mo and W dichalcogenides, a cell about twice as large moved formation energies and levels by 0.02 eV on average (under 1% of the mean energy or gap), though a shallow carrier's can move by 0.2. In that functional VASP repeated 49 formation energies to 0.02 eV on average (0.7% of their mean size), and 99 levels to under 0.01 eV (0.3% of the gap). In 59 cases from across this kind, a search with three times the starts found an HSE06 state that was over 0.1 eV lower (4% of a typical gap) at 10 of 195 charges, by up to 0.85 eV, though at none in a Mo or W dichalcogenide.", "definitions": "A defect counts as named while its guests stay near their sites and no other atom leaves its own by most of a bond. Other defects of the same atoms, such as swaps, weren't searched in full. Charge transition levels are thermodynamic, between the lowest shapes and spins found at each charge, and include the weakly screened energy of charging a sheet in vacuum. Of the band gaps, only the screened hybrid's and G₀W₀'s have that energy too, so a level just beyond another method's edge (a negative depth) can be inside a free sheet's gap. The screened hybrid's depths can be a few tenths of an eV too large, as its gap is mostly wider than G₀W₀'s and lacks spin–orbit coupling. A substrate or a dielectric would narrow the gap, and make donors and acceptors shallower. A carrier spreads over the cell if its mean weight on the outer half of the atoms is over 60% of that on all. A charge that is only such a carrier isn't counted, and a method that doesn't hold a charge has no value for its levels. A defect that is positive at mid-gap acts as a donor, and one that is negative as an acceptor, while a neutral one may still be a deep trap. There two charges are given where a level lies within 0.1 eV, and a neutral defect's spread carrier counts as given up. The screening length is 2π times the in-plane polarisability. One-electron levels are Kohn–Sham eigenvalues above that method's valence band, aligned by the far atoms with no charge correction. They're among the ten bands on either side of the last filled one, less those that spread over the cell. Without spin or spin–orbit coupling each holds two electrons. HSE06's solid reservoirs have r²SCAN+rVV10's cells, which are scaled to its own minimum unless they hold layers, chains or molecules. In a limit that is rich in one of the host's elements, the monolayer sets the other's, and no further compound is considered. A method in which the monolayer is unstable against its elements has no such limits. Heights count from the bent sheet, and nearest atoms are in Å from the defect's middle, with z along the normal. Moments are Hirshfeld's. A small v is a vacancy.", "notes": ["In r²SCAN+rVV10 the level to the charge +2 lies well inside the valence band, and isn't listed.", "In r²SCAN+rVV10 the level to the charge +1 lies well inside the valence band, and isn't listed.", "At the charge -2, r²SCAN+rVV10 didn't hold a further electron at the defect."], "host_values": {"lattice_constants_Å": {"HSE06": [3.649], "r²SCAN+rVV10": [3.633], "rev-vdW-DF2": [3.629]}, "bonds_in_HSE06_Å": {"Hf–S": [2.55]}, "band_gap_eV": {"HSE06": 2.18, "screened hybrid": 3.05, "r²SCAN+rVV10": 1.63, "rev-vdW-DF2": 1.22, "r²SCAN+rVV10 with spin–orbit coupling": 1.56, "G₀W₀ from r²SCAN, on HSE06's structure": 3.04}, "valence_band_from_the_vacuum_eV": {"HSE06": -7.06, "screened hybrid": -7.5, "r²SCAN+rVV10": -6.71, "rev-vdW-DF2": -6.52, "r²SCAN+rVV10 with spin–orbit coupling": -6.64}, "static_screening_length_in_r²SCAN+rVV10_Å": 101.8, "carriers_trapped_by_the_perfect_sheet": {"about": "In the same cells and methods, the sheet with no defect was searched for a pair of holes or of electrons that traps itself, from joined atoms and broken bonds, and in HSE06 for a single carrier, from a few distortions. A positive depth means that they are lower trapped than in the band, and a negative one that the state is metastable. No barrier to trapping was calculated, and none of this was checked against a measurement.", "states": [{"carriers": "two holes", "structure_in_HSE06": "Of the host's atoms, these have drawn together: S–S from 3.65 to 2.09 Å. Of the host's atoms, these have drawn apart: Hf–S from 2.55 to 3.66 Å (×2). The sheet bends by 0.2 Å across the cell.", "transition": "(+2/0)", "above_the_valence_band_eV": {"HSE06": -0.27, "screened hybrid": 0.06, "r²SCAN+rVV10": -0.7}}]}, "formation_energy_eV_per_formula_unit": {"HSE06": -5.32, "r²SCAN+rVV10": -5.21, "rev-vdW-DF2": -4.72}}, "formation_energy_when_neutral_eV": {"from N₂ gas, O₂ gas and α-S": {"HSE06": -0.39, "r²SCAN+rVV10": -0.87, "rev-vdW-DF2": -0.99}, "on the two limits": "They are lower bounds, since a guest's own compounds with the host's elements may form first, which can raise them by several eV.", "Hf-rich, with N from N₂ gas and O from O₂ gas": {"HSE06": -3.05, "r²SCAN+rVV10": -3.48, "rev-vdW-DF2": -3.35}, "S-rich, with N from N₂ gas and O from O₂ gas": {"HSE06": -0.39, "r²SCAN+rVV10": -0.87, "rev-vdW-DF2": -0.99}}, "charge_with_the_Fermi_level_at_mid_gap": {"HSE06": "-1", "screened hybrid": "-1", "r²SCAN+rVV10": "-1", "rev-vdW-DF2": "-1"}, "charges_stable_within_the_gap": {"HSE06": [0, -1], "screened hybrid": [0, -1]}, "charge_transition_levels": [{"transition": "(0/-1)", "from_the_vacuum_eV": {"HSE06": -6.45, "screened hybrid": -6.46, "r²SCAN+rVV10": -6.39, "rev-vdW-DF2": -6.47, "r²SCAN+rVV10 with spin–orbit coupling": -6.39}, "above_the_valence_band_eV": {"HSE06": 0.61, "screened hybrid": 1.03, "r²SCAN+rVV10": 0.32, "rev-vdW-DF2": 0.05, "r²SCAN+rVV10 with spin–orbit coupling": 0.25}, "below_the_conduction_band_eV": {"HSE06": 1.57, "screened hybrid": 2.02, "r²SCAN+rVV10": 1.31, "rev-vdW-DF2": 1.18, "r²SCAN+rVV10 with spin–orbit coupling": 1.31}}], "agreement_of_the_methods": "HSE06, r²SCAN+rVV10 and rev-vdW-DF2 agree on the sign of the formation energy from the elements, and span 0.60 eV, or 61% of the largest. HSE06, screened hybrid, r²SCAN+rVV10 and rev-vdW-DF2 agree on its charge at mid-gap. From the vacuum, the 4 functionals' (0/-1) levels span 0.08 eV, or 4% of HSE06's gap.", "states": [{"charge": 0, "method": "HSE06", "net_spin_μB": 1, "structure": "One N lies 0.78 Å from the sheet's middle plane, in line with a site of S along the normal, with 1 S at 1.65 Å and 3 Hf at 2.24 Å. One O lies 0.86 Å inwards from a site of S, with 3 Hf at 2.09 (×2) and 2.12 Å. Of the host's atoms, these have drawn apart: Hf–S from 2.55 to 3.43 Å and Hf–S from 2.55 to 3.50 Å. The sheet bends by 0.2 Å across the cell.", "largest_moments_μB": ["S 0.65", "N 0.20"], "Bader_charges_e": ["N -1.62", "O -1.36"], "one_electron_levels_in_the_gap_eV": {"HSE06": ["1.51: down, empty, 72% on S, 19% on N, 10% on Hf"], "r²SCAN+rVV10 with spin–orbit coupling": ["0.74: empty"]}, "nearest_atoms": ["N 1.70 -0.03 0.76", "O -1.70 0.03 0.43", "S 2.29 0.28 2.26", "Hf -1.73 -1.95 -0.23", "Hf -3.44 1.03 -0.20", "Hf 0.02 1.02 -0.29", "Hf 3.60 1.02 0.20", "Hf 1.90 -2.03 -0.24", "S -1.72 2.24 -1.68", "S -3.63 -1.05 -1.68", "S 0.14 -1.07 -1.77", "S 1.98 2.14 -1.50", "S 3.82 -0.95 -1.47", "S 0.06 -2.99 1.26", "S 0.07 3.02 1.29", "S -3.50 3.09 1.31", "S -3.48 -3.03 1.27", "S -5.26 0.04 1.29", "S 3.65 -3.05 1.36", "S 3.71 3.25 1.45"], "next_states_found": [{"higher_by_eV": {"HSE06": 0.09}, "net_spin_μB": 1, "structure": "One N lies 0.77 Å from the sheet's middle plane, in line with a site of S along the normal, with 1 S at 1.65 Å and 3 Hf at 2.21, 2.24 and 2.28 Å. One O lies 0.85 Å inwards and 0.05 Å sideways from a site of S, with 3 Hf at 2.09 and 2.12 (×2) Å. Of the host's atoms, these have drawn apart: Hf–S from 2.55 to 3.43 Å and Hf–S from 2.55 to 3.48 Å."}, {"higher_by_eV": {"HSE06": 0.39}, "net_spin_μB": 1, "structure": "One N lies 0.85 Å from the sheet's middle plane, with 1 S at 1.69 Å and 3 Hf at 2.02, 2.20 and 2.26 Å. One O lies 0.86 Å inwards from a site of S, with 3 Hf at 2.06 (×2) and 2.18 Å. Of the host's atoms, these have drawn apart: Hf–S from 2.55 to 3.68 Å. The sheet bends by 0.2 Å across the cell."}]}, {"charge": -1, "method": "HSE06", "net_spin_μB": 0, "structure": "One N lies 0.84 Å from the sheet's middle plane, with 1 S at 1.69 Å and 3 Hf at 2.03, 2.20 and 2.26 Å. One O lies 0.86 Å inwards from a site of S, with 3 Hf at 2.07 (×2) and 2.18 Å. Of the host's atoms, these have drawn apart: Hf–S from 2.55 to 3.68 Å. The sheet bends by 0.2 Å across the cell.", "Bader_charges_e": ["N -1.59", "O -1.36"], "one_electron_levels_in_the_gap_eV": {"HSE06": [], "r²SCAN+rVV10 with spin–orbit coupling": []}, "charge_correction_eV": 0.44, "nearest_atoms": ["N 1.63 0.06 0.82", "O -1.63 -0.06 0.42", "S 2.57 -0.40 2.15", "Hf 0.19 0.87 -0.35", "Hf -3.32 0.92 -0.25", "Hf -1.61 -2.04 -0.19", "Hf 2.01 -2.03 0.25", "Hf 3.66 0.89 0.27", "S -3.52 -1.20 -1.68", "S -1.66 2.12 -1.75", "S 0.31 -1.30 -1.64", "S 2.12 2.03 -1.53", "S 3.86 -1.14 -1.24", "S 0.12 2.96 1.24", "S 0.06 -3.12 1.44", "S -3.41 -3.14 1.31", "S -5.17 -0.06 1.25", "S -3.41 2.99 1.23", "S 3.75 3.11 1.50"]}], "lowest_neutral_shapes_of_the_search": [{"method": "r²SCAN+rVV10, roughly, in the small cell", "above_the_lowest_eV": 0.0, "net_spin_μB": 1, "structure": "One N lies 0.79 Å from the sheet's middle plane, in line with a site of S along the normal, with 1 S at 1.66 Å and 3 Hf at 2.24 (×2) and 2.25 Å. One O lies 0.83 Å inwards from a site of S, with 3 Hf at 2.09 and 2.12 (×2) Å. Of the host's atoms, these have drawn apart: Hf–S from 2.54 to 3.42 Å and Hf–S from 2.54 to 3.50 Å."}, {"method": "r²SCAN+rVV10, roughly, in the small cell", "above_the_lowest_eV": 0.1, "net_spin_μB": 1, "structure": "One N lies 0.77 Å from the sheet's middle plane, in line with a site of S along the normal, with 1 S at 1.66 Å and 3 Hf at 2.22 (×2) and 2.25 Å. One O lies 0.82 Å inwards from a site of S, with 3 Hf at 2.10 and 2.12 (×2) Å. Of the host's atoms, these have drawn apart: Hf–S from 2.54 to 3.41 Å and Hf–S from 2.54 to 3.48 Å."}, {"method": "r²SCAN+rVV10, roughly, in the small cell", "above_the_lowest_eV": 1.24, "net_spin_μB": 1, "structure": "One N lies 0.56 Å beyond the sheet's outer plane of atoms, with 1 S at 1.65 Å and 1 Hf at 2.08 Å. One O lies 0.79 Å inwards and 0.11 Å sideways from a site of S, with 3 Hf at 2.06 (×2) and 2.15 Å."}, {"method": "r²SCAN+rVV10, roughly, in the small cell", "above_the_lowest_eV": 1.69, "net_spin_μB": 1, "structure": "One N lies 0.72 Å inwards and 0.10 Å sideways from a site of S, with 3 Hf at 2.02 (×2) and 2.04 Å. One O lies 1.25 Å from the sheet's middle plane, with 1 S at 1.67 Å and 2 Hf at 2.12 and 2.23 Å. Of the host's atoms, these have drawn together: Hf–Hf from 3.63 to 3.27 Å (×2). Of the host's atoms, these have drawn apart: Hf–S from 2.54 to 3.50 Å."}], "run_times": ["r²SCAN+rVV10 single point in our DFT code (36 atoms): 14 s on 4 vCPUs (AMD EPYC).", "r²SCAN+rVV10 rough relaxations of the search, up to eight in turn, in our DFT code, 19 runs (37 atoms): 53 to 1,247 s each on 4 vCPUs (AMD EPYC 9755).", "relaxations with a learned potential, and not DFT (37 atoms): 6 s on one shared H100.", "relaxations with the learned potential PET-MAD, and not DFT (37 atoms): 143 s on 16 vCPUs (AMD EPYC).", "r²SCAN+rVV10 single point in our DFT code, 4 runs (108 to 109 atoms): 45 to 222 s each on 16 vCPUs (AMD EPYC, AMD EPYC 9755, Intel Xeon 6975P-C).", "r²SCAN+rVV10 relaxation in our DFT code, 11 runs (109 atoms): 190 to 777 s each on 16 vCPUs (AMD EPYC 9755, AMD EPYC 9845, Intel Xeon 6975P-C, Intel Xeon Platinum 8488C).", "HSE06 single point in our DFT code (108 atoms): 14 s on one H200.", "HSE06 relaxation in our DFT code, 5 runs (109 atoms): 24 to 34 s each on one H100.", "HSE06 search for a lower electronic state in our DFT code, 3 runs (109 atoms): 50 to 64 s each on one H100.", "r²SCAN+rVV10 search for a lower electronic state in our DFT code, 3 runs (109 atoms): 428 to 528 s each on 16 vCPUs (AMD EPYC 9755, Intel Xeon 6975P-C).", "screened hybrid single point in our DFT code (108 atoms): 819 s on 16 vCPUs (AMD EPYC).", "screened hybrid single point with a search for a lower electronic state in our DFT code, 2 runs (109 atoms): 65 to 141 s each on one H100.", "rev-vdW-DF2 single point in our DFT code (108 atoms): 36 s on 16 vCPUs (AMD EPYC).", "rev-vdW-DF2 relaxation with a search for a lower electronic state in our DFT code, 2 runs (109 atoms): 148 to 408 s each on 16 vCPUs (AMD EPYC 9755, Intel Xeon 6975P-C).", "r²SCAN+rVV10 spin–orbit single point in our DFT code (108 atoms): 107 s on 32 vCPUs (AMD EPYC).", "r²SCAN+rVV10 spin–orbit single point with a search for a lower electronic state in our DFT code, 2 runs (109 atoms): 28 to 45 s each on one H100."]}